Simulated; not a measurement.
{"formula": "SrZn3Sb3", "space_group": "P6_3/m", "property": "Bader charges", "method": {"name": "r²SCAN+rVV10, with Bader's analysis of the density", "program": "our DFT code", "known_error": "In our tests on over 100 crystals, our DFT code's and VASP's mean charges of an element differed by 0.01 e in the median, and by about 0.3 e at most, in perchlorates, where our DFT code's match a calculation with all the electrons."}, "notes": ["A Bader charge is not an oxidation state: in a salt it's usually smaller, and in an alloy it also counts how the atoms share the space.", "Our own script averages the atoms' charges, and gives any maximum of the density on a bond between two like atoms of a non-metal or metalloid to those atoms.", "Electrons between the atoms, as in an electride, count as an atom's unless the density has a maximum there.", "The values leave out spin–orbit coupling."], "values": {"mean_charges_e": {"Sr": 1.44, "Zn": 0.21, "Sb": -0.69}, "mean_basin_volumes_Å3": {"Sr": 20.2, "Zn": 18.7, "Sb": 38.5}}, "structure": {"cell": {"a": 10.412, "c": 4.444}, "sites": [["Sr", "2c", "1/3", "2/3", 0.25], ["Zn", "6h", 0.4099, 0.0618, 0.25], ["Sb", "6h", 0.4004, 0.3097, 0.25]], "relaxed_in": "r²SCAN+rVV10", "starting_structure": "a calculated one from the Alexandria database"}, "ground_state": {"method": "r²SCAN+rVV10", "program": "our DFT code", "energy_above_hull_meV_per_atom": 104, "magnetic_order": "none"}, "notes_on_the_results": {"notes": ["The basins leave out 8% of the cell, where the density is under 0.001 electrons per bohr³."]}, "run_times": {"this_property": ["Our DFT code, r²SCAN+rVV10 single point with Bader charges (14 atoms, 275 k-points): 15 s on 16 vCPUs (Intel Xeon)."]}}